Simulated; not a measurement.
{"formula": "Mg2SBr2", "space_group": "R-3m", "property": "orbital make-up of the electronic states", "method": {"name": "r²SCAN+rVV10, with Löwdin's projections of the states", "program": "our DFT code", "known_error": "In our tests on 61 crystals, our DFT code and VASP agreed within 0.05 eV on a centre and 1 point on a share nine times in ten, but another choice of orbitals often changes a share by 10 to 60% of itself, and typically moves a centre by 0.1 eV, or by 0.3 for an early metal's d and 0.7 for a metal's p."}, "notes": ["Our DFT code projects the states on free atoms' orbitals, made orthogonal by Löwdin's method, and our own script averages over energy, so counts and shares are approximate.", "A shell's centre is the mean energy of the middle 80% of its filled states, over all its element's atoms, and its marks are the means around their 10% and 90% points. Its count includes its share of the bonds, so a formally empty shell has one too.", "Energies are from the valence-band top, and states are counted down to −17 eV. A shell may have gaps between its marks, so its centre is a mean and needn't be a level. Weight in a distant band can pull a mark far out, and the centre too.", "The shares of the highest filled and the lowest empty state are means over any states that are degenerate with them. Those within 0.3 eV can differ, since a flatter band nearby can outweigh that state.", "These states are calculated without spin–orbit coupling, which would split Br 4p.", "The remaining notes are on the crystal's structure and ground state.", "The gap in r²SCAN+rVV10 is typically 20 to 30% too narrow, by our tests."], "caution": "Some of these results are doubtful; see the notes after them.", "structure": {"cell": {"a": 3.749, "c": 27.881}, "sites": [["Mg", "6c", 0, 0, 0.3866], ["S", "3a", 0, 0, 0], ["Br", "6c", 0, 0, 0.2254]], "relaxed_in": "r²SCAN+rVV10", "starting_structure": "a calculated one from the Alexandria database"}, "values": {"filled_shells": {"S 3p": {"electrons_per_atom": 5.5, "centre_eV": -1.67, "lower_mark_eV": -3.6, "upper_mark_eV": -0.4}, "Br 4p": {"electrons_per_atom": 5.7, "centre_eV": -1.79, "lower_mark_eV": -3.4, "upper_mark_eV": -0.6}}, "shares_within_0.3_eV_of_the_valence_band_top_percent": {"S 3p": 60, "Br 4p": 39, "the rest": 1}, "shares_within_0.3_eV_of_the_conduction_band_bottom_percent": {"Br 4p": 8, "S 3p": 1, "the rest": 91}, "shares_of_the_highest_filled_state_percent": {"S 3p": 77, "Br 4p": 22, "the rest": 1}, "shares_of_the_lowest_empty_state_percent": {"Br 4p": 8, "the rest": 92}}, "ground_state": {"method": "r²SCAN+rVV10", "program": "our DFT code", "energy_above_hull_meV_per_atom": 8, "magnetic_order": "none"}, "notes_on_the_results": {"notes": ["The rest of the states lies in shells that aren't named, such as most elements' outer s, or in no orbital, as between the atoms. At the conduction-band bottom it is so large that the named shells are a poor description. Most metals' empty p shells aren't projected on, so their neighbours' counts and shares take in part of that weight.", "The remaining notes are on the crystal's structure and ground state.", "The crystal's relaxation began in space group C2/m with 5 atoms in the primitive cell, and ended within 0.03 Å of the higher symmetry of space group R-3m."]}, "run_times": {"this_property": ["Our DFT code, r²SCAN+rVV10 single point with density of states (5 atoms, 192 k-points, 1,734-point k-mesh for the density of states): 11 s on 16 vCPUs (Intel Xeon)."]}}